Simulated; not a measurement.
{"formula": "Cs6Au2ICl2", "space_group": "C2/m", "property": "band gap", "method": {"name": "HSE06, without phonons or spin–orbit coupling", "program": "dft", "known_error": "In our tests HSE06 left no gap in two magnets that are measured to have one of about 1 eV or more."}, "notes": ["The calculation keeps the crystal's symmetry, so it could miss a gap that needs orbitals or charges to order, or atoms to pair.", "The remaining notes are on the crystal's structure and ground state.", "r²SCAN+rVV10 can give a metal moments that are too large, or that the real one lacks, and can choose the wrong order."], "caution": "The crystal's structure or ground state is in some doubt; see the notes after the results.", "values": {"band_gap_eV": 0.0}, "structure": {"cell": {"a": 8.787, "b": 15.293, "c": 8.68, "beta": 108.78}, "sites": [["Cs", "4i", 0.2532, 0, 0.7265], ["Cs", "8j", 0.2509, 0.18, 0.2585], ["Au", "4g", 0, 0.3387, 0], ["I", "2a", 0, 0, 0], ["Cl", "4h", 0, 0.1631, 0.5]], "relaxed_in": "r²SCAN+rVV10", "starting_structure": "a calculated one from the Alexandria database"}, "ground_state": {"method": "r²SCAN+rVV10", "program": "dft", "energy_above_hull_meV_per_atom": 82, "band_gap_eV": 0.0, "band_gap_with_spin_orbit_eV": 0.0, "magnetic_order": "ferromagnetic", "kind_of_order_is_decided_in_this_method": false}, "notes_on_the_results": {"notes": ["The bands touch, cross or nearly do, so any gap is under 0.05 eV.", "The band edges aren't followed once the gap has closed, so how far the bands overlap or have crossed is unknown.", "It isn't counted as a half-metal in HSE06: the majority spin has a gap of 0.54 eV, but the Fermi level lies at or beyond its lower edge.", "The remaining notes are on the crystal's structure and ground state.", "The magnetic order is undecided, since a rougher run with opposed spins, which are slight within the atomic spheres, ended near or below parallel spins and wasn't followed up.", "The ground state's bands, in r²SCAN+rVV10, touch or overlap only slightly, and that functional can close a real gap.", "Spin–orbit coupling takes the ground state's density of states at the Fermi level from 0.05 to 0.08 per eV per atom."]}, "run_times": {"this_property": ["HSE06 single point with band energies (11 atoms, 3×3×3 k-mesh, bands at 10 k-points, spin-polarised): 47 s on 32 vCPUs (Intel Xeon)."]}}